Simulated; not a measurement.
{"subject": "Segregation of As in place of Si to the coincidence interface of Si-terminated CoSi2(111) with N-terminated wurtzite AlN(000-1)", "series": ["Guests in place of Si at the coincidence interface of Si-terminated CoSi2(111) with N-terminated wurtzite AlN(000-1), in which the guest changes", "As in place of Si at the interfaces of CoSi2 (fluorite), in which the other material or the faces that meet changes"], "method": "Plane-wave PAW r²SCAN, at a cutoff of 510 eV, with no spin–orbit coupling, zero-point energy or entropy. The periodic cell has 212 sites and one guest for every 1.10 nm² of the interface, 11.3 Å from its images. Its size is fixed, and its second interface, whose atoms are held, is 12.4 Å away across the CoSi2. The learned potential PET-MAD proposed forms at the interface from 94 starts. r²SCAN relaxed 7 of those forms, mostly the likeliest to be lowest. The perfect crystal, in a cell of 96 sites, was searched likewise. Throughout, the perfect crystal included, the guest replaces one Si atom. It may prefer another sort of site, which isn't compared here. A guest beside a vacancy wasn't tried, and a large one may lie lower there. Nor was it tried on the sites of the AlN or inside that, where it may lie lower. Relaxations ran to 0.015 eV/Å, looser than the program's default, on 4 k-points with a Gaussian smearing of 0.25 eV. Each energy is a single point on 25 k-points, at a smearing of 0.15 eV, with a search for lower electronic states, extrapolated to no smearing. In those the program solves a few k-points and interpolates to the rest, which isn't its default, and the search's trials take a coarser mesh. The other cells' meshes are about as dense. The other methods are such single points on r²SCAN's lowest structures, scaled to their own volume of CoSi2: PBEsol (480 eV, lengths × 0.9993) and RPBE (480 eV, lengths × 1.0144). Neighbours are an element's atoms up to 1.25 times as far as its nearest. A segregation energy is a form's energy less that of the guest's lowest form in the perfect crystal, so a negative one means that the interface binds it. Whether the guest would dissolve or precipitate isn't tested.", "known_errors": "In our tests on 6 cases at interfaces, twice the area moved the lowest segregation energy by 0.04 eV on average (8% of the mean size, and at most 0.11 eV), and the change in the work of separation by 0.07 eV on average (8% of the mean size, and at most 0.18 eV). Harder searches on other potentials found a form over 0.05 eV lower, in the bulk or at the interface, in none of 20 random cases, and on the faces in 4 of 20. None of those tests had a compound wire or SiO2. ", "lab_check": "Too few measurements could be compared to pass or fail our segregation energies at interfaces. Against the only one, a loosely measured enthalpy at Al's interface with Al₂O₃, r²SCAN bound the guest too weakly, by 57% of the measured size.", "clean_interface": {"method": "r²SCAN", "surface_cells_of_wire_and_partner": [9, 13], "angle_between_their_shortest_lattice_vectors_deg": 13.9, "wire_strain_percent": 0, "partner_principal_strains_percent": [0.7, 0.7], "wire_thickness_A": 12.4, "partner_thickness_A": 10.2, "wire_atoms_in_a_full_layer": 27, "wire_atoms_added_at_the_interface": 0, "wires_outer_layers": [{"atoms": 27, "spacing_from_the_partners_first_layer_A": 2.49}], "pairs_across_the_interface": {"Co-Al": {"shortest_A": 2.85, "within_2.96_A": {"pairs_per_nm2": 0.9, "mean_A": 2.85}}, "Co-N": {"shortest_A": 2.1, "within_2.36_A": {"pairs_per_nm2": 2.7, "mean_A": 2.16}}, "Si-Al": {"shortest_A": 2.71, "within_2.78_A": {"pairs_per_nm2": 5.4, "mean_A": 2.74}}, "Si-N": {"shortest_A": 1.81, "within_2.18_A": {"pairs_per_nm2": 9.1, "mean_A": 1.85}}}, "a_layer_of_the_wire": "It has 3 planes, over which its values are means. The outermost plane is 1.77 Å from the partner's first layer.", "work_of_separation_J_m2": 3.28, "work_of_adhesion_against_a_perfect_face_J_m2": 3.28, "work_of_parting_one_layer_within_the_wire_J_m2": 2.78, "found_by": "learned potentials' searches over translations and the number of the wire's formula units, with the lowest forms relaxed in r²SCAN. The orientation and termination were chosen, and the interface was kept sharp."}, "in_the_perfect_crystal": [{"form": "in place of Si", "r²SCAN": {"site_without_the_guest": {"neighbours": "4 Co at a mean 2.30 Å and 6 Si at a mean 2.66 Å", "Voronoi_volume_A3": 13.5}, "guest_to_neighbours_A": {"Co": [2.3, 2.3, 2.3, 2.31], "Si": [2.71, 2.71, 2.72, 2.72, 2.72, 2.72]}, "guest_Voronoi_volume_A3": 14.0, "largest_move_of_the_host_A": 0.06, "guest_Bader_charge_e": -0.2}}], "at_the_interface": [{"form": "in place of Si, 3.5 Å from the plane (the roomiest site)", "such_places_per_nm2": 0.91, "r²SCAN": {"site_without_the_guest": {"neighbours": "4 Co at a mean 2.38 Å and 5 Si at a mean 2.75 Å", "Voronoi_volume_A3": 15.5}, "guest_to_neighbours_A": {"Co": [2.34, 2.35, 2.37, 2.5], "Si": [2.7, 2.71, 2.9, 2.93, 2.95, 3.32]}, "guest_Voronoi_volume_A3": 16.1, "largest_move_of_the_host_A": 0.12, "guest_Bader_charge_e": -0.2, "segregation_energy_eV": -0.51}}, {"form": "in place of Si, 2.1 Å from the plane", "such_places_per_nm2": 0.91, "r²SCAN": {"site_without_the_guest": {"neighbours": "4 Co at a mean 2.35 Å and 4 Si at a mean 2.58 Å", "Voronoi_volume_A3": 13.3}, "guest_to_neighbours_A": {"Co": [2.23, 2.37, 2.44, 2.62], "Si": [2.38, 2.53, 2.86]}, "guest_Voronoi_volume_A3": 14.5, "largest_move_of_the_host_A": 0.2, "guest_Bader_charge_e": -0.51, "segregation_energy_eV": -0.3}}, {"form": "in place of Si, 2.4 Å from the plane", "such_places_per_nm2": 0.91, "r²SCAN": {"site_without_the_guest": {"neighbours": "4 Co at a mean 2.30 Å and 4 Si at a mean 2.55 Å", "Voronoi_volume_A3": 13.3}, "guest_to_neighbours_A": {"Co": [2.34, 2.37, 2.39, 2.41], "Si": [2.44, 2.57, 2.8, 2.85]}, "guest_Voronoi_volume_A3": 14.9, "largest_move_of_the_host_A": 0.56, "guest_Bader_charge_e": -0.34, "segregation_energy_eV": -0.18}}, {"form": "in place of Si, 2.1 Å from the plane", "such_places_per_nm2": 0.91, "r²SCAN": {"site_without_the_guest": {"neighbours": "4 Co at a mean 2.31 Å and 5 Si at a mean 2.55 Å", "Voronoi_volume_A3": 12.7}, "guest_off_that_site_A": 1.06, "guest_to_neighbours_A": {"Co": [2.22, 2.26, 2.73], "Si": [2.39, 2.6, 2.76, 2.91]}, "guest_Voronoi_volume_A3": 16.0, "largest_move_of_the_host_A": 0.79, "guest_Bader_charge_e": -0.34, "segregation_energy_eV": -0.08}}, {"form": "in place of Si, 2.4 Å from the plane", "such_places_per_nm2": 0.91, "r²SCAN": {"site_without_the_guest": {"neighbours": "4 Co at a mean 2.40 Å and 6 Si at a mean 2.64 Å", "Voronoi_volume_A3": 13.6}, "guest_to_neighbours_A": {"Co": [2.34, 2.37, 2.4, 2.66], "Si": [2.48, 2.64, 2.77, 2.81, 2.87, 2.93]}, "guest_Voronoi_volume_A3": 14.9, "largest_move_of_the_host_A": 0.36, "guest_Bader_charge_e": -0.29, "segregation_energy_eV": 0.01}}, {"form": "in place of Si, 1.0 Å from the plane", "such_places_per_nm2": 0.91, "r²SCAN": {"site_without_the_guest": {"neighbours": "1 N at a mean 1.88 Å, 3 Co at a mean 2.43 Å and 2 Si at a mean 2.51 Å", "Voronoi_volume_A3": 13.2}, "guest_to_neighbours_A": {"N": [2.14], "Co": [2.27, 2.29, 2.59], "Si": [2.5, 2.65, 3.0], "Al": [2.79, 3.14]}, "guest_Voronoi_volume_A3": 14.0, "largest_move_of_the_host_A": 0.17, "guest_Bader_charge_e": 0.07, "segregation_energy_eV": 0.31}}, {"form": "in place of Si, 0.7 Å from the plane (the tightest site)", "such_places_per_nm2": 0.91, "r²SCAN": {"site_without_the_guest": {"neighbours": "1 N at a mean 1.81 Å, 3 Co at a mean 2.27 Å and 3 Si at a mean 2.49 Å", "Voronoi_volume_A3": 11.2}, "guest_off_that_site_A": 0.32, "guest_to_neighbours_A": {"N": [2.02], "Co": [2.21, 2.3, 2.32], "Si": [2.43, 2.53]}, "guest_Voronoi_volume_A3": 12.5, "largest_move_of_the_host_A": 0.46, "guest_Bader_charge_e": -0.15, "segregation_energy_eV": 0.76}}], "lowest_form": {"segregation_energy_eV": {"r²SCAN": -0.51, "PBEsol": -0.47, "RPBE": -0.5}, "agreement": "The methods agree on the sign. In r²SCAN, PBEsol and RPBE the interface binds the guest. They span 0.04 eV, or 8% of the largest."}, "cohesion": {"method": "The cell is parted between its two materials by 13 Å of vacuum, with a dipole correction, and relaxed. The change in the work of separation is the guest's energy on the faces less that in its lowest form at the interface (Rice and Wang's measure), so a positive one strengthens it and a negative one embrittles it. This is ideal brittle parting, with no plasticity, and it matters only as far as the guest gathers there. r²SCAN relaxed 2 of the potential's forms on the faces. The two materials stay joined at the cell's second interface.", "lab_check": "This sort missed its lab check, of the sign of a guest's effect on adhesion. With the guest in the lowest form that counted on either face, r²SCAN (in some cases r²SCAN+rVV10) had the right sign in 12 of 13 cases where it lowers a measured adhesion, and in 6 of 11 where it raises one (3 of 11 before we found values on oxides' faces unsound, and stopped counting them). With the guest kept on the wire's face those were 9 of 13 and 9 of 11. Most of the measurements are loose, and a bare face can be far more reactive than a real one.", "doubts": ["Some of these results are doubtful; see the notes after them."], "with_the_guest_on_the_face_of_the_wire": {"form": "in place of Si, 0.2 Å beyond the outermost plane of the face of CoSi2", "r²SCAN": {"site_without_the_guest": {"neighbours": "3 Co at a mean 2.27 Å and 3 Si at a mean 2.61 Å"}, "guest_to_neighbours_A": {"Co": [2.33, 2.33, 2.33], "Si": [2.76, 2.76, 2.76]}, "largest_move_of_the_host_A": 0.07, "guest_Bader_charge_e": -0.15, "change_in_work_function_eV": -0.06, "segregation_energy_eV": -1.52}, "change_in_work_of_separation_eV_per_guest": {"r²SCAN": -1.01, "PBEsol": -0.94, "RPBE": -0.96}, "at_this_coverage": {"r²SCAN": {"J_m2": -0.15, "percent_of_the_clean_work": -4.5}}, "agreement": "The methods agree on the sign. In r²SCAN, PBEsol and RPBE it lowers the work of this parting, which may not be the easiest. They span 0.07 eV, or 7% of the largest."}, "with_the_guest_on_the_face_of_the_other_material": "No form there counted, so there's no value, though that parting may be the easier one.", "notes_on_the_results": {"doubts": ["In r²SCAN, PBEsol and RPBE, on the faces, the cell without the guest is magnetic, and the guest can change its moments.", "The clean CoSi2 parts more easily within itself, so this isn't where the joint would break, and its own atoms may also gain by staying on the other face."]}}, "structure": {"about": "The lowest form at the interface, relaxed in r²SCAN, in Å, from the guest outwards. The interface is normal to z.", "cell": [[11.276, 0.0, 0.0], [-5.638, 9.765, 0.0], [-1.147, 0.171, 22.609]], "atoms": "As 0.00 0.00 0.00; Co -0.02 -2.04 -1.15; Co 1.86 1.07 -0.94; Co -1.91 1.10 -0.86; Co -0.47 -0.22 2.45; Si -0.19 -2.45 1.11; Si -2.18 0.72 1.44; Si 0.00 2.16 -1.93; Si -1.94 -1.01 -1.95; Si 1.91 -1.06 -1.98; Si 1.66 0.74 2.78; Si 1.42 -1.63 2.66; Si -0.12 2.33 2.60; Co 2.05 2.56 1.59; Co 3.34 -0.23 1.63; Si -1.92 -3.17 -0.67; Si 1.86 -3.23 -0.67; Si -3.78 -0.15 -0.25; Si 1.86 3.28 -0.56; Si 3.80 0.00 -0.54; Co -1.88 3.04 1.48; Si -2.04 -1.97 2.67; Si -1.90 3.37 -0.69; Si 1.86 1.10 -3.37; Si -1.88 1.10 -3.38; Si -0.01 -2.11 -3.49; Co 1.75 -3.52 1.55; Si 0.09 4.22 1.08; Co 3.80 -2.16 -1.18; Co -1.92 -3.86 1.44; Co 0.02 4.39 -1.21; Co -3.82 -2.16 -1.21; Si 3.67 -2.48 1.08; N -1.10 0.18 4.47; Si -3.78 -2.52 1.05; Si -0.02 -4.24 -2.05; Co -4.06 -0.66 2.33; Co -0.01 2.17 -4.20; Si -3.73 2.15 -1.98; Si 3.75 2.16 -1.93; Co -1.89 -1.04 -4.24; Co 1.89 -1.04 -4.25; Si -3.68 2.16 2.53; N 1.19 -2.01 4.43; N 1.88 0.93 4.57; Si 0.00 0.03 -5.03; Si 4.10 1.80 2.51; Al -0.62 -1.50 4.99; N -0.25 3.03 4.33; Al 0.13 1.37 5.11; N -2.01 -2.62 4.37; Si 3.77 -2.14 -3.52; Si -3.78 -2.14 -3.51; Si 0.00 4.37 -3.53; Si -3.76 4.13 0.90; Al 2.48 -0.78 5.04; Si 2.21 4.58 2.53; Al -2.86 0.63 4.92; Co -5.56 1.10 -1.02; Si 4.95 -1.35 2.70; Si -5.68 0.53 1.21; Co -3.76 4.41 -1.40; N -3.45 2.38 4.31; Co 3.74 2.18 -4.19; Co -3.73 2.16 -4.24; Co -0.01 -4.28 -4.30; Si 5.64 -1.05 -2.03; Si 3.80 -4.29 -2.09; N -4.21 -0.51 4.42; N 4.22 -1.30 4.40; Si 1.86 3.26 -5.02; Si -1.88 -3.21 -5.07; Al 3.05 2.33 4.98; Si 1.88 -3.20 -5.08; Si 3.75 0.04 -5.05; Si -1.87 3.26 -5.05; Co -5.48 2.76 1.41; Si 3.58 -4.57 2.46; Si -3.75 0.02 -5.07; Al 1.51 -3.83 4.81; Al -2.03 3.57 4.84; N 2.62 4.13 4.31; Si 5.62 -3.29 -0.36; Si -5.61 3.34 -0.74; Al -3.82 -2.26 4.92; Si -5.62 1.09 -3.44; Al 0.90 4.47 4.95; Al -1.65 -4.43 4.84; Si -3.74 4.38 -3.64; Si -0.03 2.18 -6.47; Si 1.88 -1.01 -6.51; Si -1.86 -1.06 -6.51; N 3.27 -4.41 4.28; N -0.68 -1.56 6.88; Co 5.75 -3.49 2.24; N 0.15 1.44 6.96; Co 5.63 -1.05 -4.34; Co 3.79 -4.29 -4.39; N 2.36 -0.79 6.90; Al 4.53 -3.10 4.93; Co 0.00 0.03 -7.41; N -2.87 0.70 6.83; Al -1.16 0.19 7.48; Al -5.18 2.99 4.82; Al -5.88 0.06 4.98; Al 1.89 0.96 7.48; Al 1.05 -2.08 7.43; Si 3.73 2.21 -6.48; Si -5.62 4.90 2.36; Si -3.75 2.17 -6.52; Si 0.01 -4.29 -6.55; N 3.15 2.26 6.86; N 1.46 -3.83 6.74; N -2.03 3.66 6.76; N -6.58 1.76 4.30; Al -0.31 3.20 7.46; N -3.77 -2.29 6.83; Si 1.87 1.10 -7.86; Si -0.01 -2.11 -7.88; Si -1.85 1.12 -7.88; Al -2.02 -2.78 7.42; Si -5.64 3.27 -4.97; N 0.97 4.44 6.84; Co 1.81 3.24 -7.38; Si 5.65 -3.21 -5.11; Co 3.75 0.06 -7.40; Co 1.88 -3.13 -7.45; N -1.61 -4.52 6.77; Co -1.89 3.27 -7.39; Co -1.86 -3.22 -7.42; Co -3.69 -0.01 -7.45; Si -7.42 3.75 0.96; N 6.20 -3.57 4.38; N -5.55 4.79 4.22; Al -3.35 2.44 7.38; Al -4.19 -0.53 7.42; Al 4.08 -1.30 7.44; N 4.46 -3.06 6.83; Si 3.77 -4.28 -6.65; Si 5.66 -1.06 -6.63; Co -7.54 4.43 -1.21; Al 2.72 4.01 7.43; Si 7.49 -4.30 -2.08; N -5.10 2.97 6.75; Si 3.74 -2.09 -7.96; Si -3.72 -2.14 -7.96; Si -0.01 4.32 -7.95; N -5.93 0.01 6.86; Al 3.17 -4.34 7.36; Si -7.54 4.39 -3.54; N -1.16 0.20 9.37; N 1.88 0.95 9.36; N 1.02 -2.07 9.32; Co 7.50 -4.30 -4.38; Si -5.62 1.13 -7.85; Co -5.64 3.28 -7.24; Si -3.78 4.38 -7.84; N -0.29 3.21 9.35; N -2.03 -2.79 9.32; Al -6.39 1.75 7.43; Al -0.01 0.03 -10.03; Al 0.14 1.45 9.96; Al -0.72 -1.55 9.95; N -3.33 2.46 9.30; Co 5.64 -3.22 -7.84; Al 2.31 -0.82 9.92; N 4.05 -1.30 9.31; N -4.20 -0.53 9.32; Al 6.21 -3.55 7.39; Al -5.51 4.72 7.37; Al -2.89 0.71 9.94; N 2.74 3.99 9.33; Al 2.15 -2.31 -10.14; Al -3.11 -0.66 -10.14; Al -0.94 -2.98 -10.17; Al 0.93 3.07 -10.14; Al 3.07 0.74 -10.16; Al 3.16 2.22 9.91; Al -2.16 2.34 -10.16; N 3.18 -4.34 9.25; Al 1.47 -3.82 9.89; Al -2.02 3.70 9.90; Al -3.77 -2.28 9.90; N 1.30 1.29 -10.74; N 0.42 -1.73 -10.75; Si 7.50 -4.31 -6.64; N -1.75 0.54 -10.75; Al 1.00 4.49 9.91; Al -1.58 -4.53 9.90; Al 4.48 -3.06 9.81; N 3.44 -1.01 -10.79; N -2.64 -2.43 -10.81; N -0.84 3.53 -10.81; N -6.38 1.72 9.32; Al -5.06 2.96 9.89; Al -5.94 -0.05 9.90; Al 5.18 -1.55 -10.24; Al 3.90 3.82 -10.25; Al -5.24 1.53 -10.25; Si -7.52 4.34 -7.84; N 6.23 -3.54 9.28; N -5.49 4.71 9.28; N -0.41 -4.70 -10.81; N 4.30 2.05 -10.80; N -3.91 2.76 -10.82; N 2.65 -4.02 -10.82; N 2.16 4.36 -10.81; N -4.84 -0.24 -10.82; Al 4.41 -4.46 -10.22; Al -4.32 4.52 -10.25; N 5.62 -3.23 -10.95; Al 7.30 -3.66 -10.23"}, "run_times": ["relaxations with the learned potential PET-MAD, which propose the guest's sites, 3 runs (96 to 212 atoms): 84 to 876 s each on 16 vCPUs (AMD EPYC).", "r²SCAN relaxation, 14 runs (96 to 212 atoms): 70 to 1,275 s each on 8 vCPUs (AMD EPYC, AMD EPYC 9755, Intel Xeon).", "r²SCAN single point, with a search for lower electronic states, in the DFT code, 2 runs (96 atoms): 477 to 1,445 s each on 8 vCPUs (AMD EPYC, Intel Xeon).", "PBEsol stresses of the perfect crystal, for its lattice, in the DFT code (3 atoms): 6 s on 16 vCPUs (AMD EPYC).", "PBEsol single point, with a search for lower electronic states, in the DFT code, 2 runs (96 atoms): 275 to 364 s each on 8 vCPUs (AMD EPYC, AMD EPYC 9755).", "RPBE stresses of the perfect crystal, for its lattice, in the DFT code (3 atoms): 6 s on 16 vCPUs (AMD EPYC).", "RPBE single point, with a search for lower electronic states, in the DFT code, 2 runs (96 atoms): 225 to 245 s each on 8 vCPUs (AMD EPYC).", "r²SCAN single point, with a search for lower electronic states, in the DFT code, 3 runs (212 atoms): 1,019 to 1,688 s each on 16 vCPUs (AMD EPYC, Intel Xeon).", "r²SCAN single point, with a search for lower electronic states, in the DFT code, in which at least one calculation stopped for want of memory, 5 runs (212 atoms): 849 to 2,280 s each on 16 vCPUs (AMD EPYC, Intel Xeon).", "r²SCAN single point, with a search for lower electronic states, in the DFT code, 4 runs (212 atoms): 775 to 1,489 s each on 32 vCPUs (AMD EPYC).", "r²SCAN single point, with a search for lower electronic states, in the DFT code, 3 runs (212 atoms): 132 to 176 s each on one H100.", "PBEsol single point, with a search for lower electronic states, in the DFT code, 3 runs (212 atoms): 31 to 118 s each on one H100.", "PBEsol single point, with a search for lower electronic states, in the DFT code (212 atoms): 445 s on 16 vCPUs (AMD EPYC).", "RPBE single point, with a search for lower electronic states, in the DFT code, 3 runs (212 atoms): 31 to 102 s each on one H100.", "RPBE single point, with a search for lower electronic states, in the DFT code, 2 runs (212 atoms): 35 to 84 s each on one H200.", "r²SCAN relaxation (212 atoms): 1,210 s on 16 vCPUs (AMD EPYC).", "r²SCAN relaxation, 3 runs (212 atoms): 34 to 46 s each on one H100.", "r²SCAN single point, with a search for lower electronic states, in the DFT code (212 atoms): 40 s on one H200.", "PBEsol single point, with a search for lower electronic states, in the DFT code (212 atoms): 91 s on one H200."]}